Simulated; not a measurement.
{"formula": "Na4Ce3SnS8", "space_group": "R-3m", "property": "Bader charges", "method": {"name": "r²SCAN, with Bader's analysis of the density", "program": "our DFT code", "known_error": "In our tests on over 100 crystals, our DFT code's and VASP's mean charges of an element differed by 0.01 e in the median, and by about 0.3 e at most, in perchlorates, where our DFT code's match a calculation with all the electrons."}, "notes": ["A Bader charge is not an oxidation state: in a salt it's usually smaller, and in an alloy it also counts how the atoms share the space.", "Our own script averages the atoms' charges, and gives any maximum of the density on a bond between two like atoms of a non-metal or metalloid to those atoms.", "Electrons between the atoms, as in an electride, count as an atom's unless the density has a maximum there.", "The values leave out spin–orbit coupling.", "The remaining notes are on the crystal's structure and ground state.", "r²SCAN leaves the 4f electron of trivalent Ce at the Fermi level, which can make an insulator a metal. A partly filled 4f shell has several states in r²SCAN, and a calculation can end in one that is up to 0.1 eV per atom above the lowest.", "r²SCAN can give a metal moments that are too large, or that the real one lacks, and can choose the wrong order."], "caution": "The crystal's structure or ground state is in some doubt; see the notes after the results.", "structure": {"cell": {"a": 8.278, "c": 19.681}, "sites": [["Na", "3a", 0, 0, 0], ["Na", "9e", 0.5, 0, 0], ["Ce", "9d", 0.5, 0, 0.5], ["Sn", "3b", 0, 0, 0.5], ["S", "6c", 0, 0, 0.2451], ["S", "18h", 0.1625, 0.8375, 0.0896]], "relaxed_in": "r²SCAN", "starting_structure": "a calculated one from the Alexandria database"}, "values": {"mean_charges_e": {"Na": 0.87, "Ce": 1.93, "Sn": 1.1, "S": -1.29}, "mean_basin_volumes_Å3": {"Na": 9.7, "Ce": 19.7, "Sn": 22.0, "S": 33.7}}, "ground_state": {"method": "r²SCAN", "program": "our DFT code", "energy_above_hull_meV_per_atom": 17, "magnetic_order": "ferrimagnetic", "kind_of_order_is_decided_in_this_method": false}, "notes_on_the_results": {"notes": ["The remaining notes are on the crystal's structure and ground state.", "The magnetic order is undecided, since the lowest states are too close to rank with confidence.", "The magnetic order is in doubt, since the runs that ranked the orders may have filled the orbitals differently.", "The ground state's Fermi level lies less than 0.1 eV below a gap of about 0.7 eV, with 1 hole between them for every 16 atoms."]}, "run_times": {"this_property": ["Our DFT code, r²SCAN single point with Bader charges (16 atoms, 8×8×8 k-mesh, spin-polarised): 8.6 min on 16 vCPUs (Intel Xeon)."]}}